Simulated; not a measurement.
{"formula": "Rb2TeI4", "space_group": "I4/mmm", "property": "orbital make-up of the electronic states", "method": {"name": "r²SCAN+rVV10, with Löwdin's projections of the states", "program": "our DFT code", "known_error": "In our tests on 61 crystals, our DFT code and VASP agreed within 0.05 eV on a centre and 1 point on a share nine times in ten, but another choice of orbitals often changes a share by 10 to 60% of itself, and typically moves a centre by 0.1 eV, or by 0.3 for an early metal's d and 0.7 for a metal's p."}, "notes": ["Our DFT code projects the states on free atoms' orbitals, made orthogonal by Löwdin's method, and our own script averages over energy, so counts and shares are approximate.", "A shell's centre is the mean energy of the middle 80% of its filled states, over all its element's atoms, and its marks are the means around their 10% and 90% points. Its count includes its share of the bonds, so a formally empty shell has one too.", "Energies are from the valence-band top, and states are counted down to −17 eV. A shell may have gaps between its marks, so its centre is a mean and needn't be a level. Weight in a distant band can pull a mark far out, and the centre too.", "The shares of the highest filled and the lowest empty state are means over any states that are degenerate with them. Those within 0.3 eV can differ, since a flatter band nearby can outweigh that state.", "The rest of the states lies in shells that aren't named, such as most elements' outer s, or in no orbital, as between the atoms. Most metals' empty p shells aren't projected on, so their neighbours' counts and shares take in part of that weight.", "These states are calculated without spin–orbit coupling, which would split I 5p, Rb 4p and Te 5p.", "The remaining notes are on the crystal's structure and ground state.", "The gap of a halide in r²SCAN+rVV10 is typically 25 to 35% too narrow, by our tests."], "structure": {"cell": {"a": 8.342, "c": 9.216}, "sites": [["Rb", "4d", 0, 0.5, 0.25], ["Te", "2a", 0, 0, 0], ["I", "8h", 0.2529, 0.2529, 0]], "relaxed_in": "r²SCAN+rVV10", "starting_structure": "a calculated one from the Alexandria database"}, "values": {"filled_shells": {"Rb 4p": {"electrons_per_atom": 6.0, "centre_eV": -10.56, "lower_mark_eV": -10.6, "upper_mark_eV": -10.5}, "Te 5s": {"electrons_per_atom": 2.0, "centre_eV": -10.55, "lower_mark_eV": -13.0, "upper_mark_eV": -5.3}, "Te 5p": {"electrons_per_atom": 3.8, "centre_eV": -2.35, "lower_mark_eV": null, "upper_mark_eV": -0.1}, "I 5p": {"electrons_per_atom": 5.4, "centre_eV": -1.85, "lower_mark_eV": -3.5, "upper_mark_eV": -0.9}}, "shares_within_0.3_eV_of_the_valence_band_top_percent": {"Te 5p": 65, "I 5p": 34, "the rest": 1}, "shares_within_0.3_eV_of_the_conduction_band_bottom_percent": {"Te 5p": 52, "I 5p": 38, "the rest": 9}, "shares_of_the_highest_filled_state_percent": {"Te 5p": 63, "I 5p": 36, "the rest": 1}, "shares_of_the_lowest_empty_state_percent": {"Te 5p": 53, "I 5p": 36, "the rest": 11}}, "ground_state": {"method": "r²SCAN+rVV10", "program": "our DFT code", "energy_above_hull_meV_per_atom": 31, "magnetic_order": "none"}, "notes_on_the_results": {"notes": ["Part of Te 5p lies far down, among the s bands, which pull its lower mark down to −5.7 eV, so that isn't given as a value.", "The highest energy at which Rb 4p holds most of the states is −10.41 eV, and the next band begins 0.25 eV above that."]}, "run_times": {"this_property": ["Our DFT code, r²SCAN+rVV10 single point with density of states (7 atoms, 5×5×5 k-mesh, 10×10×10 k-mesh for the density of states): 12 s on 16 vCPUs (Intel Xeon)."]}}